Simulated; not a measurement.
{"formula": "Ba3Au4Bi4", "space_group": "Immm", "property": "electric field gradients and quadrupole couplings", "method": {"name": "r²SCAN+rVV10", "program": "dft", "known_error": "These runs use's own PAW data, which differ from the ground state's."}, "notes": ["Spin–orbit coupling is left out, which can move the gradients at and beside Au and Bi. In our tests it moved some heavy elements' by next to nothing, and Bi's in Bi₂Se₃ by over half."], "structure": {"cell": {"a": 4.879, "b": 4.978, "c": 28.219}, "sites": [["Ba", "2a", 0, 0, 0], ["Ba", "4j", 0.5, 0, 0.345], ["Au", "4i", 0, 0, 0.2527], ["Au", "4j", 0.5, 0, 0.0982], ["Bi", "4i", 0, 0, 0.4456], ["Bi", "4j", 0.5, 0, 0.1966]], "relaxed_in": "r²SCAN+rVV10", "starting_structure": "a calculated one from the Alexandria database"}, "values": {"sites": {"Ba1": {"Vzz_1e21_V_per_m2": 1.13, "asymmetry": 0.45, "isotope": "137Ba", "quadrupole_coupling_size_MHz": 6.47, "highest_NQR_line_MHz": 3.34}, "Ba2": {"Vzz_1e21_V_per_m2": 1.83, "asymmetry": 0.08, "isotope": "137Ba", "quadrupole_coupling_size_MHz": 10.5, "highest_NQR_line_MHz": 5.24}, "Au1": {"Vzz_1e21_V_per_m2": -7.43, "asymmetry": 0.11, "isotope": "197Au", "quadrupole_coupling_size_MHz": 98.2, "highest_NQR_line_MHz": 49.2}, "Au2": {"Vzz_1e21_V_per_m2": 24.7, "asymmetry": 0.02, "isotope": "197Au", "quadrupole_coupling_size_MHz": 327, "highest_NQR_line_MHz": 164}, "Bi1": {"Vzz_1e21_V_per_m2": -69.8, "asymmetry": 0.77, "Vzz_axis": "along a", "isotope": "209Bi", "quadrupole_coupling_size_MHz": 712, "highest_NQR_line_MHz": 113}, "Bi2": {"Vzz_1e21_V_per_m2": -19.9, "asymmetry": 0.71, "Vzz_axis": "along a", "isotope": "209Bi", "quadrupole_coupling_size_MHz": 203, "highest_NQR_line_MHz": 32.5}}}, "ground_state": {"method": "r²SCAN+rVV10", "program": "dft", "energy_above_hull_meV_per_atom": 73, "magnetic_order": "none"}, "notes_on_the_results": {"notes": ["The gradients are for atoms at rest. Vzz is the tensor's principal value of largest size. A coupling is the size of eQVzz/h, for the isotope's tabulated quadrupole moment Q (Stone, IAEA, INDC(NDS)-0833, 2021, and for Bi arXiv:2503.19488). A site's number counts its element's sites in the structure's order.", "By Löwdin's projections in the DFT code, Bi1's p orbital along the axis of Vzz holds 1.44 electrons, and the two across it 1.10 each on average; Bi2's p orbital along the axis of Vzz holds 1.28 electrons, and the two across it 1.19 each on average. These counts move charge from anions to cations, so they compare only between sites with like neighbours, and to about 0.03 electron. In our tests such counts followed large changes of a gradient, but not always those of about 10%.", "The gradient at Au1 and Au2 is less sure than the known error says. Those of linear gold(I) were 11 to 38% too small, and those of square-planar gold(III) up to 1.9 mm/s off, most of all where the measured one is near zero.", "At Ba1, Ba2, Au1 and Au2, a coarser mesh of k-points may change the gradient by up to a quarter, or by 0.04 × 10²¹ V/m² where it is small.", "The remaining notes are on the crystal's structure and ground state.", "Spin–orbit coupling takes the ground state's density of states at the Fermi level from 0.22 to 0.28 per eV per atom."]}, "run_times": {"this_property": ["r²SCAN+rVV10 single point with electric field gradients (11 atoms, 640 k-points): 3.6 min on 4 vCPUs (Intel Xeon).", "r²SCAN+rVV10 single point with electric field gradients on a coarser k-mesh as a check (11 atoms, 256 k-points): 92 s on 4 vCPUs (Intel Xeon).", "r²SCAN+rVV10 single point (11 atoms, 256 k-points): 15 s on 16 vCPUs (AMD EPYC).", "Together these used 25 vCPU-minutes."]}}